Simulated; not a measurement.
{"material": "amorphous SiO₂/largely crystalline HfO₂ with an oxide layer of 50% Gd and 50% Ho", "family": "dipole layers between amorphous silica and largely crystalline hafnia", "design": {"dopant": "Ho", "codopant": "Gd", "share": 50}, "added_cations_1e14_per_cm2": {"Gd": 3.63, "Ho": 3.63}, "method": "Learned potentials made this structure. NEP89 quenched the two films, and PET-MAD relaxed them, and then, with every mass set to 25 u, melted the middle of the stack at 5000 K, held it at 3200 K for 4.5 ps, cooled it to 1400 K in 9 ps and then to 100 K, and relaxed it. r²SCAN in VASP at 420 eV (PAW, Γ point, dipole correction) then relaxed it for up to 12 steps, towards 0.12 eV/Å. Atoms tagged 0 stayed where the potentials put them, and those tagged 2 moved as one body. A threshold shift is the vacuum step of a blank, which is the same stack with a layer of HfO₂, less this stack's. The learned potential is poor for open 4f shells, so it melted Y in place of Gd, and only the DFT relaxation tells the two apart. There Gd is trivalent, with its 4f electrons held in the core, so their levels are left out of the gap. The learned potential is poor for open 4f shells, so it melted Y in place of Ho, and only the DFT relaxation tells the two apart. There Ho is trivalent, with its 4f electrons held in the core, so their levels are left out of the gap. Our DFT code has no PAW file of Eu, Gd or Yb with 4f in the core, so VASP calculated these cells. The undoped ones are our DFT code's.", "check_against_measurements": "This method missed its check: for six elements, differences between mean shifts were 0.32 V off, where 0.25 was allowed and predicting no change gives 0.44. That supports a large change's direction, and not its size. The other quantities are unchecked. Measured with Gd alone, in other stacks: about −0.35 V from a cap of unknown dose, though +0.11 V without the gate's silicon overlayer (Caraveo-Frescas et al., Applied Physics Letters, 2012). No measured shift was compared for Ho.", "limits": "There is no silicon channel, gate metal or fixed charge, and the layer was put at the interface by hand. The potentials have no explicit long-range electrostatics. PET-MAD's energies favour large dipoles more than r²SCAN's do, so it probably exaggerates differences between layers. The slab's free faces can set its gap. The melt's height is fixed by an assumed volume for each oxide, which the added thickness mostly repeats.", "note": "This is one small glass. Its step scatters from glass to glass by 0.6 to 1.2 V, depending on the layer, so only the mean of many is a prediction. A state's shares are of its weight inside VASP's PAW spheres, and another division would give other shares.", "caution": "Some of these results are doubtful; see the notes after them.", "zero_of_the_shifts": "The blank only adds HfO₂ to HfO₂, which should shift nothing, yet its vacuum step lies 0.26 ± 0.05 V from that of the stack with no layer, for an unknown cause. So the zero of these shifts is unsure by about that much, and those from the blank were mostly more negative than the measured ones.", "threshold_shift_of_all_cells_V": {"mean": -0.358, "standard_error": 0.07, "cells": 127, "mean_from_the_stack_with_no_layer": -0.099}, "r2SCAN": {"vacuum_step_hafnia_less_silica_eV": -0.502, "slab_gap_eV": 4.059, "highest_filled_state_shares": {"O": 0.94, "Si": 0.0, "Hf": 0.0, "Gd": 0.0, "Ho": 0.06}, "lowest_empty_state_shares": {"O": 0.17, "Si": 0.0, "Hf": 0.82, "Gd": 0.01, "Ho": 0.0}, "threshold_shift_V": 0.048, "largest_force_left_eV_per_angstrom": 0.059, "dopants": {"Gd": {"effective_coordination_number": 5.2, "oxygen_bond_angstrom": 2.288, "share_of_its_oxygens_on_Si": 0.47, "share_of_its_oxygens_on_Hf": 0.58}, "Ho": {"effective_coordination_number": 5.54, "oxygen_bond_angstrom": 2.274, "share_of_its_oxygens_on_Si": 0.73, "share_of_its_oxygens_on_Hf": 0.36}}, "Si_O_Si_bridges": 39, "oxygens_on_one_Si": 18, "O_O_bonds": 0}, "structure_from_the_learned_potentials": {"cell_angstrom": [10.5, 10.5, 29.0], "elements": "O O Si Si Si O O O Si O O Si O O Si O Si O Si Si O O O O O Si O Si O O O O Si O Si Si O O Si O O O O Si O O O O O O Si O O Si O O O O O O Si O Si O Si Si O O O Si Si O O O O O O O Hf O O Hf O Hf O Hf Hf O Hf O Hf Hf O O Hf O O O Hf O O O O O O Hf O O Hf O O Hf O O Hf O Hf O Hf O Hf Hf Hf O Hf O Hf O O O Hf O O O O O O O O O Hf O O Hf O O O O O O O Gd Ho O Ho O Ho O Gd Ho O Gd O Gd", "tags": "11100011100110011011101000011110000000100010011110101111001111101011100022111121112122111221121122212221122111211111211112212211121212112211111211111111111111111111", "positions_angstrom": [[6.592, 9.683, 10.451], [0.877, 0.96, 15.861], [0.855, 6.269, 11.03], [5.177, 0.056, 6.765], [10.236, 8.836, 7.151], [8.065, 0.122, 8.464], [9.199, 5.359, 13.776], [1.396, 10.114, 10.282], [5.845, 1.896, 16.001], [1.141, 4.42, 7.545], [4.697, 5.555, 5.585], [0.345, 5.374, 13.603], [5.374, 1.083, 17.413], [2.021, 5.082, 5.18], [1.091, 3.98, 5.978], [2.147, 7.278, 11.409], [6.295, 8.612, 11.635], [6.965, 6.523, 6.728], [10.224, 10.344, 9.884], [4.682, 4.884, 9.337], [1.09, 6.103, 9.445], [5.476, 10.496, 8.328], [8.066, 6.777, 9.126], [4.266, 1.364, 6.366], [8.49, 2.088, 6.736], [3.159, 6.142, 5.71], [2.283, 10.496, 5.395], [6.705, 0.358, 9.368], [0.858, 5.02, 12.071], [8.891, 2.228, 14.645], [4.464, 6.389, 9.961], [9.384, 10.019, 6.355], [2.674, 8.983, 5.908], [4.204, 9.258, 6.486], [2.622, 1.268, 6.378], [8.585, 3.684, 6.392], [8.774, 4.814, 7.572], [2.877, 6.382, 7.298], [1.704, 1.087, 9.508], [6.706, 0.15, 6.159], [2.934, 7.616, 5.026], [1.292, 8.655, 6.74], [1.193, 0.99, 12.755], [8.154, 0.487, 6.886], [1.854, 2.555, 5.8], [9.405, 10.189, 11.242], [3.152, 4.456, 9.061], [7.161, 2.754, 16.479], [5.38, 3.955, 10.495], [9.471, 7.399, 6.958], [6.86, 3.326, 10.874], [7.084, 4.106, 5.801], [4.697, 8.202, 11.74], [1.956, 10.245, 15.693], [6.917, 1.894, 10.005], [1.204, 4.677, 14.769], [10.009, 3.853, 5.545], [5.543, 4.683, 7.948], [3.78, 0.404, 12.476], [7.209, 7.236, 11.517], [8.237, 6.293, 10.654], [6.822, 2.926, 12.449], [2.634, 1.51, 12.238], [2.164, 1.002, 7.938], [3.821, 6.855, 11.426], [2.068, 5.464, 8.361], [4.696, 2.858, 15.376], [2.58, 1.906, 10.586], [0.071, 1.379, 9.373], [8.352, 6.4, 7.591], [6.032, 5.204, 6.475], [10.206, 9.215, 8.732], [9.445, 3.271, 22.329], [1.939, 10.131, 21.71], [10.129, 1.699, 20.512], [10.12, 3.196, 18.185], [2.682, 3.156, 17.629], [5.25, 9.133, 19.429], [3.382, 8.532, 22.159], [6.261, 0.748, 14.907], [10.24, 5.003, 20.418], [7.953, 4.082, 14.949], [10.023, 8.615, 23.974], [5.874, 3.621, 20.881], [1.97, 1.536, 23.635], [3.15, 1.495, 21.972], [9.017, 7.537, 14.693], [5.045, 5.667, 21.059], [3.79, 1.755, 18.616], [4.199, 3.313, 22.125], [8.756, 1.352, 22.124], [0.798, 0.084, 19.961], [10.147, 7.897, 16.23], [6.88, 4.687, 22.869], [6.012, 0.021, 21.055], [2.782, 10.436, 18.796], [9.836, 6.965, 22.088], [7.282, 7.678, 23.9], [6.007, 6.551, 22.948], [8.539, 5.196, 16.363], [9.95, 10.106, 21.834], [1.574, 3.487, 21.835], [2.05, 8.583, 23.789], [6.924, 2.015, 21.556], [7.58, 7.992, 18.65], [0.696, 6.858, 23.549], [1.793, 6.747, 21.85], [2.188, 1.837, 20.095], [6.033, 7.247, 19.901], [2.361, 4.92, 19.89], [1.962, 4.962, 23.858], [3.454, 8.623, 18.303], [0.376, 8.61, 19.717], [2.34, 6.791, 18.062], [6.572, 9.787, 17.853], [1.939, 9.269, 14.378], [8.789, 5.175, 22.09], [8.271, 9.991, 16.874], [0.751, 3.335, 19.866], [7.296, 0.135, 19.527], [3.612, 5.018, 18.163], [3.093, 5.108, 22.15], [0.582, 3.32, 23.529], [6.198, 5.079, 14.687], [8.452, 8.474, 22.495], [9.965, 1.354, 23.817], [5.436, 6.733, 15.857], [10.058, 6.64, 18.503], [6.547, 9.441, 12.983], [7.449, 10.268, 22.493], [1.114, 6.711, 19.802], [9.986, 5.145, 23.87], [0.55, 7.012, 13.78], [5.466, 8.323, 21.712], [7.501, 6.958, 21.383], [2.092, 9.025, 16.791], [4.011, 6.698, 23.21], [4.377, 10.456, 22.397], [4.854, 3.606, 19.057], [4.731, 1.464, 20.381], [9.534, 8.59, 18.002], [5.044, 8.675, 16.941], [7.533, 4.575, 20.236], [0.757, 10.204, 23.423], [3.694, 5.491, 16.213], [10.321, 0.016, 18.241], [9.774, 6.756, 11.116], [7.172, 7.593, 15.339], [3.06, 7.965, 20.221], [7.883, 4.656, 10.713], [9.323, 9.295, 13.822], [8.778, 4.926, 18.453], [4.897, 3.95, 13.263], [5.209, 6.365, 18.241], [0.735, 9.426, 12.553], [3.018, 2.834, 13.135], [4.574, 9.795, 14.109], [3.994, 5.695, 12.481], [8.054, 0.569, 13.394], [2.065, 7.097, 15.511], [3.33, 0.604, 15.572], [9.407, 1.466, 16.788], [4.14, 7.627, 14.716], [2.405, 2.75, 15.328]]}, "structure_after_r2SCAN": {"cell_angstrom": [10.5, 10.5, 29.0], "elements": "O O Si Si Si O O O Si O O Si O O Si O Si O Si Si O O O O O Si O Si O O O O Si O Si Si O O Si O O O O Si O O O O O O Si O O Si O O O O O O Si O Si O Si Si O O O Si Si O O O O O O O Hf O O Hf O Hf O Hf Hf O Hf O Hf Hf O O Hf O O O Hf O O O O O O Hf O O Hf O O Hf O O Hf O Hf O Hf O Hf Hf Hf O Hf O Hf O O O Hf O O O O O O O O O Hf O O Hf O O O O O O O Gd Ho O Ho O Ho O Gd Ho O Gd O Gd", "tags": "11100011100110011011101000011110000000100010011110101111001111101011100022111121112122111221121122212221122111211111211112212211121212112211111211111111111111111111", "positions_angstrom": [[6.658, 9.604, 10.395], [1.104, 0.856, 15.649], [0.914, 6.285, 10.954], [5.177, 0.056, 6.765], [10.236, 8.836, 7.151], [8.065, 0.122, 8.464], [9.405, 5.211, 13.458], [1.455, 10.084, 10.231], [6.122, 1.863, 15.816], [1.141, 4.42, 7.545], [4.697, 5.555, 5.585], [0.558, 5.215, 13.412], [5.722, 1.043, 17.23], [2.021, 5.082, 5.18], [1.091, 3.98, 5.978], [2.196, 7.321, 11.329], [6.37, 8.534, 11.579], [6.965, 6.523, 6.728], [10.282, 10.337, 9.881], [4.692, 4.877, 9.336], [1.094, 6.204, 9.362], [5.476, 10.496, 8.328], [8.1, 6.788, 9.12], [4.266, 1.364, 6.366], [8.49, 2.088, 6.736], [3.159, 6.142, 5.71], [2.283, 10.496, 5.395], [6.71, 0.334, 9.373], [1.049, 4.949, 11.858], [9.124, 2.169, 14.397], [4.497, 6.395, 9.919], [9.384, 10.019, 6.355], [2.674, 8.983, 5.908], [4.204, 9.258, 6.486], [2.622, 1.268, 6.378], [8.585, 3.684, 6.392], [8.774, 4.814, 7.572], [2.877, 6.382, 7.298], [1.76, 1.076, 9.508], [6.706, 0.15, 6.159], [2.934, 7.616, 5.026], [1.292, 8.655, 6.74], [1.431, 0.884, 12.686], [8.154, 0.487, 6.886], [1.854, 2.555, 5.8], [9.485, 10.189, 11.247], [3.146, 4.467, 9.089], [7.428, 2.77, 16.237], [5.428, 3.963, 10.482], [9.471, 7.399, 6.958], [6.91, 3.329, 10.864], [7.084, 4.106, 5.801], [4.763, 8.189, 11.682], [2.194, 10.154, 15.528], [6.92, 1.853, 10.056], [1.349, 4.476, 14.587], [10.009, 3.853, 5.545], [5.543, 4.683, 7.948], [4.03, 0.372, 12.369], [7.239, 7.137, 11.486], [8.303, 6.246, 10.624], [6.912, 3.064, 12.464], [2.854, 1.448, 12.158], [2.164, 1.002, 7.938], [3.857, 6.867, 11.38], [2.068, 5.464, 8.361], [4.923, 2.798, 15.257], [2.716, 1.862, 10.523], [0.123, 1.383, 9.41], [8.352, 6.4, 7.591], [6.032, 5.204, 6.475], [10.206, 9.215, 8.732], [9.847, 3.238, 22.008], [2.342, 10.099, 21.39], [10.548, 1.688, 20.206], [10.478, 3.176, 17.888], [2.912, 3.148, 17.516], [5.617, 9.1, 19.122], [3.784, 8.499, 21.838], [6.508, 0.67, 14.775], [10.653, 4.946, 20.107], [8.166, 3.987, 14.628], [10.426, 8.582, 23.653], [6.275, 3.588, 20.585], [2.372, 1.504, 23.314], [3.553, 1.462, 21.652], [9.27, 7.296, 14.588], [5.462, 5.636, 20.756], [4.138, 1.742, 18.368], [4.601, 3.281, 21.804], [9.159, 1.32, 21.804], [1.184, 0.052, 19.674], [10.441, 7.822, 16.031], [7.283, 4.655, 22.549], [6.412, 0.006, 20.749], [3.138, 10.416, 18.516], [10.238, 6.932, 21.767], [7.685, 7.645, 23.579], [6.409, 6.519, 22.628], [8.879, 5.21, 15.948], [10.352, 10.074, 21.513], [1.977, 3.454, 21.515], [2.453, 8.55, 23.468], [7.323, 1.973, 21.231], [7.926, 7.957, 18.377], [1.099, 6.825, 23.228], [2.196, 6.714, 21.529], [2.583, 1.797, 19.828], [6.396, 7.223, 19.612], [2.774, 4.924, 19.638], [2.365, 4.93, 23.537], [3.784, 8.609, 18.044], [0.81, 8.572, 19.429], [2.694, 6.732, 17.786], [6.902, 9.729, 17.546], [2.207, 9.176, 14.208], [9.192, 5.142, 21.769], [8.61, 9.929, 16.594], [1.183, 3.307, 19.527], [7.669, 0.094, 19.201], [3.956, 4.987, 17.894], [3.496, 5.075, 21.829], [0.984, 3.287, 23.209], [6.439, 5.082, 14.513], [8.855, 8.442, 22.174], [10.368, 1.322, 23.496], [5.707, 6.697, 15.661], [10.401, 6.631, 18.27], [6.697, 9.326, 12.925], [7.852, 10.235, 22.172], [1.473, 6.664, 19.528], [10.388, 5.113, 23.549], [0.795, 6.833, 13.671], [5.869, 8.29, 21.391], [7.893, 6.934, 21.069], [2.321, 8.934, 16.615], [4.414, 6.666, 22.89], [4.78, 10.423, 22.076], [5.203, 3.585, 18.774], [5.118, 1.428, 20.081], [9.882, 8.57, 17.775], [5.325, 8.689, 16.659], [7.919, 4.53, 19.926], [1.16, 10.172, 23.102], [3.955, 5.384, 15.931], [10.637, -0.018, 18.014], [9.828, 6.723, 11.094], [7.445, 7.553, 15.217], [3.495, 7.908, 19.929], [7.962, 4.616, 10.617], [9.58, 9.045, 13.665], [9.135, 4.908, 18.098], [5.0, 4.027, 13.238], [5.558, 6.337, 17.915], [0.947, 9.333, 12.472], [3.223, 2.787, 13.025], [4.785, 9.75, 14.02], [3.994, 5.703, 12.434], [8.341, 0.342, 13.285], [2.343, 7.025, 15.333], [3.569, 0.518, 15.471], [9.657, 1.447, 16.583], [4.375, 7.587, 14.556], [2.573, 2.668, 15.202]]}, "notes_on_the_results": {"known_limit": "Where our DFT code holds a lanthanide's 4f shell in the core, it uses pslibrary's PAW files with an added f projector. That projector was set by agreement with VASP, so a repeat in VASP isn't wholly independent. "}, "run_times": ["melt and quench of 2 cells with the learned potential PET-MAD, 64 runs (164 atoms): 2,110 to 5,670 s each on 4 vCPUs (AMD EPYC, Intel Xeon).", "r²SCAN relaxation in VASP, 128 runs (164 atoms): 1,532 to 10,243 s each on 16 vCPUs (AMD EPYC, Intel Xeon).", "HSE06 single point in VASP, 4 runs (164 atoms): 1,679 to 2,540 s each on 16 vCPUs (AMD EPYC, Intel Xeon)."]}